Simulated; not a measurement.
{"formula": "CsKNiI4", "space_group": "P2_1/m", "property": "altermagnetism and spin splitting", "method": {"name": "r²SCAN+U+rVV10 (U = 2.4 eV on Ni)", "program": "dft", "known_error": "Its classing of a given order agreed with a second analysis for all 137 antiferromagnets in our tests, so it is as sure as the calculated order and structure."}, "notes": ["In the calculated order, spins are opposed in half of the Ni–Ni pairs at 6.20 Å and in all at 7.11 Å. The real crystal's pattern can be another.", "The values leave out spin–orbit coupling.", "The remaining notes are on the crystal's structure and ground state.", "In our tests on five chlorides and bromides, the gap in r²SCAN with a U was up to 1.5 eV too narrow.", "With spin–orbit coupling a gap in r²SCAN+U+rVV10 is usually too narrow, so it needn't be nearer the real one than the gap without.", "r²SCAN+U+rVV10 can choose the wrong magnetic order, or give one to a crystal that really has none."], "caution": "The crystal's structure or ground state is in some doubt; see the notes after the results.", "structure": {"cell": {"a": 7.11, "b": 8.001, "c": 10.509, "beta": 105.25}, "sites": [["Cs", "2e", 0.1998, 0.25, 0.4223], ["K", "2e", 0.654, 0.25, 0.9579], ["Ni", "2e", 0.0992, 0.25, 0.8019], ["I", "2e", 0.1706, 0.25, 0.0559], ["I", "2e", 0.7618, 0.25, 0.6339], ["I", "4f", 0.2871, -0.0053, 0.7476]], "relaxed_in": "r²SCAN+U+rVV10 (U = 2.4 eV on Ni)", "starting_structure": "a calculated one from the Alexandria database"}, "values": {"is_altermagnet": false, "largest_spin_moment_within_a_sphere_μB": 1.57}, "ground_state": {"method": "r²SCAN+U+rVV10", "program": "dft", "energy_above_hull_meV_per_atom": 30, "magnetic_order": "antiferromagnetic"}, "notes_on_the_results": {"notes": ["It isn't an altermagnet, since a translation takes one spin's atoms to the other's, which makes the two spins' bands the same at every k-point. None of the orders that were searched is one.", "The remaining notes are on the crystal's structure and ground state.", "The ground state's band edges weren't searched for again with spin–orbit coupling, so its gap with that may be too wide."]}}